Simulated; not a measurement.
{"film": "amorphous InGaZnO₄ of low density (5.24 g/cm³)", "defect": "an oxygen vacancy", "method": "Plane-wave PAW DFT in VASP 6.6.1, with the potentials In_d, Ga_d_GW, Zn, O and H, at 450 eV, in a periodic amorphous cell of about 72 metal atoms, made self-consistent at the one k-point (¼, ¼, ¼). Each run begins with a rough one in PBEsol, which in a charged cell gives a BRMIX warning, as it starts from neutral atoms. Every run is a single point at a structure that r²SCAN relaxed in our DFT code, in a cell that a learned potential had quenched. A defect's structure is a minimum from a search about one site. It needn't be the lowest there, nor its charge the stable one. The cell has one defect for about 100 O, and a uniform background cancels any charge. Its O are matched to the perfect film's by the least movement, which also names any vacant site, and a distance from the defect is from the nearest of that site and its H. r²SCAN and LAK are meta-GGAs, and HSE06 is a screened hybrid. A shift is a core electron's binding energy, as XPS sees it, less its element's mean in the perfect cell. An initial-state shift has no hole, and is that of the depth of r²SCAN's 1s level, for the metals too. A shift with the hole comes from the cost in total energy of taking an electron from one atom's O 1s, In 3d, Ga 2p or Zn 2p shell and out of the cell, while the valence electrons relax, without spin, and the atoms and the other core electrons are held. That cost less the 1s level's depth is set against its mean over eight O, or two atoms of that metal, drawn at random from the perfect cell, and the difference is added to the initial-state shift. A defect's cell is aligned with the perfect one on the levels of the half of the atoms that lie furthest from the defect. The atoms described are any hydroxyl's O, the nearest metal to any H on metal and, where electrons are trapped, the nearby metal or pair of metals whose spheres gain most s electrons in r²SCAN. Beside an H, those must also match the metals that hold the electrons in our DFT code. If that leaves no O or no metal, the most changed one is added, which is that within 4 Å whose 1s level the defect moves most, up or down. In, Ga and Zn count as bonded to O within 2.65, 2.35 and 2.5 Å, and to H within 2.45, 2.2 and 2.25, and H to O within 1.3.", "film's_making": "The film is modelled by 8 cubic, periodic and stoichiometric cells of 168 atoms, with no surface and no hydrogen of their own. A learned potential cooled each from a melt, at 10 K/ps from 1,900 to 700 K, in a swollen box that it then released, which left it less dense, with wider voids. r²SCAN relaxed the cells to zero pressure, though a cube keeps a shear stress of about 1 GPa, and aged them: it put a vacancy (neutral, and +2) or a proton at each O, or a hydride beside each metal atom, relaxed, undid that and relaxed again, and kept any form that was over 0.04 eV lower with no O–O or metal–metal bond. A wider search can still find lower ones. A sputtered or ALD film isn't made so, and its structure may differ.", "known_errors": "An initial-state shift can have the wrong sign beside a defect: in our first 450 or so defects, r²SCAN's hole added 0.4 to 1.0 eV at a hydroxyl, and took 0.3 to 1.0 eV from a metal with trapped electrons, 0.2 ± 0.1 from a hydride's metal and 0.1 ± 0.2 from an O beside a vacancy. Beside a charged defect that was alone, with no free carriers, the shifts would be roughly 0.2 eV higher for each positive charge and lower for each negative one, which can be 100% of them, and that isn't added. The few drawn atoms leave the zero of the shifts with a hole unsure by about 0.04 eV, or 8% of a shift of 0.5 eV. In five defects' cells, a cutoff of 600 eV or four k-points moved r²SCAN's shifts by at most 0.01 eV, or 2% of their mean size. Between gases, such shifts were within about 5% of those of PySCF with all electrons, though each metal had only two or three gases. No larger cell was tried, and no second code has repeated a film.", "lab_check": "Against hydroxyls' measured O 1s shifts in eight crystalline hydroxides and oxyhydroxides, r²SCAN's were 14% (0.16 eV) off on average, mostly too small, which passes our bar of 25%. LAK's and HSE06's were 12% off. In amorphous InGaZnO₄, ZnGa₂O₄ and ZnAl₂O₄, seven separations of O 1s from a metal's line, less the same in that metal's own oxide, were 92% (0.23 eV) off in r²SCAN, which misses that bar, though the sources themselves scatter by 0.1 to 0.3 eV. The shifts of metal–metal bonds in GaSe and InSe had the right sign and were 33% too small, but are too few for a test. No shift at a vacancy or a hydride was checked.", "series": "XPS shifts: oxygen vacancies in amorphous InGaZnO₄ of low density (5.24 g/cm³)", "cell": {"name": "cell 3, site 144", "atoms_with_no_defect": "In24 Ga24 Zn24 O96", "side_Å": 13.47, "film's_density_g/cm³": 5.24}, "charge": "+2", "metals_about_the_vacant_site_in_the_perfect_film": "In2Zn2", "atoms_within_4_Å_of_the_defect_or_described_below,_by_their_numbers_in_this_cell,_xyz_in_Å": "the vacant site: 0.00 0.00 0.00; Zn 59: 0.73 2.13 0.21; O 162: 2.45 1.01 -0.02; O 131: -0.41 2.29 -1.28; O 96: 0.29 1.55 2.29; O 119: -2.93 0.52 0.25; Zn 54: -0.08 1.20 -2.82; In 20: 0.46 -0.53 3.04; In 19: 2.95 -1.11 0.04; O 147: 1.91 -1.77 1.84; O 114: -1.36 -1.44 3.01; O 103: 2.75 -1.09 -2.06", "atoms": [{"line": "O 1s of atom 119", "is": "the most changed O within 4 Å", "neighbours_(and_how_many_O_each_metal_has)": "Ga at 1.79 Å (4 O), Ga at 1.79 Å (4 O)", "from_the_defect_Å": 2.98, "in_the_perfect_film": "Ga at 1.83 Å (4 O), Ga at 1.86 Å (5 O), Zn at 1.95 Å (3 O)", "moved_from_there_Å": 0.27, "initial-state_shift_in_r²SCAN_eV": -0.71, "of_which_the_change_from_the_perfect_film_eV": -0.94, "shift_with_the_hole_eV": {"r²SCAN": -0.54, "LAK": -0.52, "HSE06": -0.55}}, {"line": "Zn 2p of atom 54", "is": "the most changed metal within 4 Å", "neighbours": "O at 1.92, 1.96, 2.04 and 2.21 Å; nearest metal Zn at 2.87 Å", "from_the_defect_Å": 3.07, "in_the_perfect_film": "O at 1.87, 1.95 and 1.96 Å; nearest metal Ga at 3.10 Å", "moved_from_there_Å": 2.56, "initial-state_shift_in_r²SCAN_eV": 0.03, "of_which_the_change_from_the_perfect_film_eV": -0.77, "shift_with_the_hole_eV": {"r²SCAN": 0.03, "LAK": 0.04, "HSE06": 0.01}}], "other_atoms_within_4_Å": {"columns": "the atom (and its neighbours), its distance from the defect in Å, its initial-state shift in r²SCAN, and the change in that from the perfect film, in eV", "rows": ["Zn 59 (4 O, was 5 O) 2.26 0.30 -0.12", "O 162 (In3Zn) 2.65 0.63 0.11", "O 131 (InZn2, was InGa2Zn) 2.66 -0.58 -0.55", "O 96 (In2GaZn) 2.78 1.14 -0.01", "In 20 (5 O) 3.12 0.73 -0.38", "In 19 (5 O, was 4 O) 3.15 1.16 0.04", "O 147 (In2Ga2) 3.19 1.06 -0.05", "O 114 (InZn3) 3.60 0.24 -0.56", "O 103 (InGaZn) 3.61 0.30 -0.33"]}, "initial-state_shifts_in_r²SCAN_of_the_cell's_95_O": {"mean_change_from_the_perfect_film_of_the_7_within_4_Å_eV": -0.33, "greatest_eV": {"here": 1.14, "at_the_same_sites_in_the_perfect_film": 1.15}, "number_over_+0.8_eV": {"here": 5, "at_the_same_sites_in_the_perfect_film": 3}}, "rough_addition_to_the_shifts_beside_the_defect_if_it_were_alone,_with_no_background_or_free_carriers,_as_a_point_charge_in_the_film's_calculated_static_permittivity_eV": 0.5, "mean_seconds_for_one_hole_on_16_vCPUs,_with_the_last_two_starting_from_r²SCAN's_orbitals": {"the start in PBEsol": 238, "r²SCAN": 388, "LAK": 436, "HSE06": 2522}, "run_times": ["r²SCAN ground state, with core levels and field gradients, in VASP, 2 runs (167 to 168 atoms): 737 to 925 s each on 16 vCPUs (Intel Xeon).", "single points with a core hole in r²SCAN, then LAK, then HSE06, in VASP, 2 runs (167 atoms): 3,505 to 3,664 s each on 16 vCPUs (AMD EPYC, Intel Xeon).", "LAK ground state, with core levels and field gradients, in VASP (167 atoms): 794 s on 16 vCPUs (Intel Xeon).", "HSE06 ground state, with core levels and field gradients, in VASP (167 atoms): 2,511 s on 16 vCPUs (AMD EPYC)."]}